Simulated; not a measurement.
{"formula": "Na3In2RhO6", "space_group": "C2/m", "property": "spin–orbit splittings at the band edges", "method": {"name": "r²SCAN with spin–orbit coupling", "program": "dft", "known_error": "In our tests on 11 semiconductors with no atom heavier than tellurium, r²SCAN's split-off energies were typically 5% under the measured ones (in Carrier and Wei, arXiv:cond-mat/0403409), while its gaps are usually too narrow, and its spin splittings have had only one test against measurement (Sakano et al., arXiv:1205.3005)."}, "notes": ["The bands, and so the gap, were made self-consistent with spin–orbit coupling, with no atom moved.", "The crystal has an inversion, which with time reversal keeps every level twofold, so no band's spins are split.", "Coordinates of k are in the reciprocal axes of the conventional cell.", "The remaining notes are on the crystal's structure and ground state.", "The gap of an oxide of Zn, Cd, In or tetravalent Sn in r²SCAN is often half the real one."], "values": {"r²SCAN_gap_without_the_coupling_eV": 1.97, "r²SCAN_gap_with_the_coupling_eV": 1.96, "valence_top_at": "near k = (0.54, 0.04, −0.67)", "conduction_bottom_at": "Γ", "valence_spin_splitting_meV": 0, "valence_spin_splitting_coefficient_α_eV_Å": 0, "conduction_spin_splitting_meV": 0, "conduction_spin_splitting_coefficient_α_eV_Å": 0}, "structure": {"cell": {"a": 5.533, "b": 9.577, "c": 5.661, "beta": 108.91}, "sites": [["Na", "2a", 0, 0, 0], ["Na", "4g", 0, 0.3387, 0], ["In", "4h", 0, 0.167, 0.5], ["Rh", "2d", 0, 0.5, 0.5], ["O", "4i", 0.2493, 0, 0.7086], ["O", "8j", 0.2298, 0.3402, 0.7113]], "relaxed_in": "r²SCAN", "starting_structure": "a calculated one from the Alexandria database"}, "ground_state": {"method": "r²SCAN", "program": "dft", "energy_above_hull_meV_per_atom": 9, "magnetic_order": "none"}, "notes_on_the_results": {"notes": ["Without the coupling, neither edge is a threefold level that lies clear of the other bands, so no split-off energy is given."]}, "run_times": {"this_property": ["r²SCAN+SOC single point with band energies (12 atoms, 4×4×4 k-mesh, with a search for the band edges over many further k-points): 8 s on 16 vCPUs (Intel Xeon)."]}}